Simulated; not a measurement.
{"layers_of": "dmap", "formula": "C5H12NO", "series": "Only the coverage changes.", "abbreviations": {"dmap": "1-dimethylamino-2-propoxide, C5H12NO"}, "face": "δ-Ni₂Si(100)", "about": "Part of a network of reactions for the thermal atomic layer deposition of Ni2Si on itself. The slab was cut from the crystal at rev-vdW-DF2's lattice (a = 5.016, b = 3.715, c = 7.040 Å), and is 6.9 Å thick, with its lowest 44% of atoms held and Ni outermost. In rev-vdW-DF2 it had the lowest surface energy, by only 1 to 3%, of 57 endings of 9 low-index faces that aren't polar, each in its smallest cell, at chemical potentials midway between those of the film's equilibria with its two neighbouring solids. In rev-vdW-DF2's tests of this slab with Cl, CO and an adatom, a finer k-mesh than the energies' moved an energy of adsorption by up to 0.007 eV (0.5%), a wider cell (where the site was the same) by 0.009 eV (0.7%), and more held layers by 0.07 eV (5.0%), where the percentages are of those energies' mean size. The film is taken to be this form of the crystal, though it may grow in another, or be amorphous.", "method": "Plane-wave PAW DFT in our DFT code. rev-vdW-DF2 made the structures and vibrations, from starts that learned potentials proposed, and r²SCAN+rVV10, optB88-vdW and RPBE are single points on those structures. optB88-vdW is close kin to rev-vdW-DF2, so their agreement shows little. RPBE has no dispersion, so it binds large fragments too weakly, to the slab and to each other. A star marks what is adsorbed. Energies are electronic, with no zero-point energy unless they say so. PET-MAD ran with D3 dispersion. The slab is Ni48Si24, with its lowest 32 atoms held, in a cell of 1.05 nm² by 27.5 Å, with a dipole correction. Its k-mesh is 2×2 shifted for structures and 3×3 for energies, which are extrapolated from a Gaussian smearing of 0.2 eV. Each energy had a search for lower electronic states. rev-vdW-DF2's also tested for a magnet, and the other methods have spin only where it found one. Each layer is the lowest that was found with every copy whole and touching the slab, and with no atom of the slab over about 1.8 Å from its site. It has to repeat with the cell, so an order that doesn't fit is missed. Copies may not come within bonding distance, of about 1.25 single bonds, except by metal, Si or B atoms, or as bare P. Nothing here tests a layer against breaking up, or against a compound of the film. The cell holds only a few copies, and some counts can't pack evenly in it. So where the binding jumps, and by how much, depends on the cell as well as on the ligand. ", "known_errors": ["Against 9 binding energies of H, O and small molecules on Ru, Rh and Ir, derived from measurements, the mean absolute error was 0.33 eV (29% of the mean size) in rev-vdW-DF2, 0.49 (43%) in r²SCAN+rVV10, 0.33 (29%) in optB88-vdW and 0.29 (25%) in RPBE. In rev-vdW-DF2, all of them were too strong. RPBE's error is mostly that of NH₃ and two alkanes, which it binds too weakly or not at all. In rev-vdW-DF2, 7 differences between them of over 0.2 eV (0.61 on average) were 25% off, and 100% had the right sign. So rev-vdW-DF2 missed our pass mark (0.2 eV and 25%, with differences under 50% off and 85% right in sign). Trends between faces are barely tested. No measured case had a halogen, a precursor or a large ligand, or was on Mo or a compound.", "Against the 7 densest layers seen in vacuum on Ru and Rh, the mean absolute error was 0.10 of a layer (17% of the mean size) in rev-vdW-DF2, 0.14 (23%) in r²SCAN+rVV10, 0.10 (17%) in optB88-vdW and 0.08 (14%) in RPBE. Ours end where one more molecule binds by under 30 kT, partly at assumed temperatures, and Cl's and Br's were 56% and 31% too dense in rev-vdW-DF2, though slow sticking may limit the measured ones. Against 2 measured falls of binding with coverage on Ru, the mean absolute error was 0.18 eV (41% of the mean size) in rev-vdW-DF2, 0.15 (34%) in r²SCAN+rVV10, 0.18 (40%) in optB88-vdW and 0.07 (16%) in RPBE. So rev-vdW-DF2 met our pass mark (20% in the layers, and 0.2 eV and 50% in the falls). No measured case was of a large ligand, or on Mo or a compound.", "For 42 random fragments and faces, a search twice as long from another seed differed by 0.010 eV a copy on average over 216 counts (4% of their mean change with coverage), and 0.24 at worst, where no atom of the slab had moved by over 0.8 Å. Where one had, it was 0.037 eV a copy on average over 69 counts (11% of their mean change with coverage), and 0.23 at worst.", "In 54 random cases with no spin in the narrower cells, VASP's r²SCAN+rVV10 gave the changes in a copy's mean energy with coverage within 0.011 eV of this program's on average (2.4% of their mean size), and 0.05 eV at worst."], "search": "At each count the learned potential PET-MAD began 80 to 112 relaxations, of ordered and random arrangements and of changes to the lowest. Another learned potential also ranked the lowest, with short anneals. DFT relaxed up to 5 of each count, and a lower one may exist.", "reaction": "5 CH4(g) + H2O(g) + NH3(g) → dmap* + 6.5 H2(g)", "how_to_read": "A further copy's energy is the mean for those added since the row before. Structures have z from the clean slab's highest atom, and leave out H. Distances between copies leave out H.", "clean_face_in_rev-vdW-DF2": {"sides_Å": [[10.24, 0.0], [-0.55, 10.22]], "repeats_of_its_smallest_cell": 4, "work_function_eV": 4.95, "highest_atoms_Å": "Ni 7.19 0.84 -2.36; Ni 4.50 3.40 -2.36; Ni 9.34 8.51 -2.36; Ni 1.80 5.95 -2.36; Ni 5.19 6.83 -1.86; Ni 2.49 9.38 -1.86; Ni 7.89 4.27 -1.86; Ni 0.35 1.72 -1.85; Ni 6.86 8.59 -1.33; Ni 4.71 0.92 -1.33; Ni 9.55 6.03 -1.33; Ni 2.01 3.48 -1.33; Si 8.38 10.20 -0.63; Si 6.24 2.53 -0.63; Si 0.85 7.64 -0.63; Si 3.54 5.09 -0.63; Si 4.67 8.98 -0.65; Si 2.52 1.31 -0.65; Si 7.36 6.42 -0.64; Si -0.17 3.87 -0.65; Ni 3.08 7.30 -0.69; Ni 0.39 9.86 -0.69; Ni 5.78 4.75 -0.69; Ni 8.47 2.20 -0.69; Ni 6.74 0.36 0.00; Ni 4.04 2.91 0.00; Ni 8.88 8.02 0.00; Ni 1.34 5.47 0.00"}, "layers": [{"copies": 1, "per_nm²": 1.0, "each_further_copy_eV": {"rev-vdW-DF2": 2.54, "r²SCAN+rVV10": 2.81, "optB88-vdW": 2.38, "RPBE": 5.15, "range": "2.77 eV, 86% of their mean size (0.43 eV without RPBE)", "signs": "agree"}, "in_rev-vdW-DF2": {"copies_by_their_bonds": {"N to 1 Ni; O to 1 Ni and 1 Si": 1}, "bonds_to_the_slab_Å": {"N–Ni": "2.07", "O–Ni": "2.10", "O–Si": "1.72"}, "mean_bader_charge_e": -0.69, "work_function_eV": 3.67, "largest_move_of_a_slab_atom_Å": 0.14, "structure_Å": "C 5.77 5.58 2.92; C 6.62 6.47 2.02; O 6.88 5.74 0.81; C 7.97 6.79 2.67; N 8.69 7.99 2.15; C 10.04 7.98 2.75; C 7.99 9.21 2.63"}}, {"copies": 2, "per_nm²": 1.9, "each_further_copy_eV": {"rev-vdW-DF2": 3.11, "r²SCAN+rVV10": 3.4, "optB88-vdW": 2.92, "RPBE": 6.11, "range": "3.19 eV, 82% of their mean size (0.48 eV without RPBE)", "signs": "agree"}, "mean_of_all_copies_eV": {"rev-vdW-DF2": 2.83, "r²SCAN+rVV10": 3.11, "optB88-vdW": 2.65, "RPBE": 5.63}, "in_rev-vdW-DF2": {"copies_by_their_bonds": {"N to 1 Ni; O to 1 Ni and 1 Si": 2}, "bonds_to_the_slab_Å": {"N–Ni": "2.08 to 2.13", "O–Ni": "2.04 to 2.09", "O–Si": "1.74 to 1.80"}, "to_the_nearest_other_copy_Å": "3.29", "mean_bader_charge_e": -0.71, "work_function_eV": 2.93, "largest_move_of_a_slab_atom_Å": 0.29, "structure_Å": "C 4.26 -1.29 3.02; C 4.45 -0.24 1.93; O 5.50 -0.73 1.05; C 4.84 1.13 2.51; N 3.98 2.29 2.12; C 2.59 2.09 2.58; C 4.53 3.47 2.83; C 6.28 6.26 2.83; C 7.18 7.26 2.14; O 7.81 6.65 0.99; C 8.36 7.68 2.99; N 9.20 8.67 2.27; C 10.60 8.56 2.72; C 8.72 10.04 2.57"}}, {"copies": 3, "per_nm²": 2.9, "each_further_copy_eV": {"rev-vdW-DF2": 3.75, "r²SCAN+rVV10": 4.09, "optB88-vdW": 3.47, "RPBE": 6.74, "range": "3.27 eV, 72% of their mean size (0.62 eV without RPBE)", "signs": "agree"}, "mean_of_all_copies_eV": {"rev-vdW-DF2": 3.14, "r²SCAN+rVV10": 3.43, "optB88-vdW": 2.92, "RPBE": 6.0}, "in_rev-vdW-DF2": {"copies_by_their_bonds": {"O to 1 Ni and 1 Si": 2, "N to 1 Ni; O to 1 Ni and 1 Si": 1}, "bonds_to_the_slab_Å": {"N–Ni": "2.07", "O–Ni": "2.03 to 2.17", "O–Si": "1.74 to 1.82"}, "to_the_nearest_other_copy_Å": "3.21 to 3.39", "mean_bader_charge_e": -0.75, "work_function_eV": 2.91, "largest_move_of_a_slab_atom_Å": 0.29, "structure_Å": "C -1.61 3.06 3.03; C -0.76 3.88 2.07; O -0.63 3.15 0.83; C 0.65 4.07 2.63; N 1.37 5.27 2.12; C 0.76 6.49 2.70; C 2.76 5.18 2.60; C 4.41 1.87 3.05; C 3.65 0.96 2.10; O 2.94 1.78 1.14; C 2.59 0.09 2.78; N 3.01 -0.84 3.82; C 4.18 -1.63 3.50; C 3.04 -0.32 5.18; C 6.17 5.71 2.75; C 6.72 6.95 2.06; O 7.68 6.57 1.06; C 7.49 7.83 3.04; N 8.05 9.01 2.36; C 9.17 9.58 3.11; C 7.01 10.04 2.24"}}, {"copies": 4, "per_nm²": 3.8, "each_further_copy_eV": {"rev-vdW-DF2": 5.25, "r²SCAN+rVV10": 5.79, "optB88-vdW": 4.89, "RPBE": 7.62, "range": "2.73 eV, 46% of their mean size (0.90 eV without RPBE)", "signs": "agree"}, "mean_of_all_copies_eV": {"rev-vdW-DF2": 3.66, "r²SCAN+rVV10": 4.02, "optB88-vdW": 3.41, "RPBE": 6.4}, "in_rev-vdW-DF2": {"copies_by_their_bonds": {"O to 1 Ni and 1 Si": 2, "N to 1 Ni; O to 1 Ni and 1 Si": 1, "O to 1 Ni": 1}, "bonds_to_the_slab_Å": {"N–Ni": "2.03", "O–Ni": "1.86 to 2.07", "O–Si": "1.71 to 1.79"}, "to_the_nearest_other_copy_Å": "2.96 to 3.21", "mean_bader_charge_e": -0.7, "work_function_eV": 3.43, "largest_move_of_a_slab_atom_Å": 0.22, "structure_Å": "C -1.42 2.74 2.90; C -0.75 3.77 2.03; O -0.58 3.14 0.74; C 0.64 4.15 2.55; N 1.18 5.43 2.06; C 0.36 6.54 2.58; C 2.53 5.58 2.65; C 3.22 -0.89 2.03; C 1.96 -0.09 2.15; O 1.71 0.67 0.91; C 1.93 0.91 3.31; N 1.64 0.35 4.64; C 2.71 -0.42 5.25; C 1.20 1.41 5.55; C 5.48 6.65 2.20; C 6.78 7.42 2.16; O 7.68 6.85 1.17; C 7.41 7.36 3.55; N 8.53 8.24 3.84; C 8.98 8.00 5.20; C 8.17 9.64 3.69; C 5.75 1.37 2.99; C 5.22 2.79 2.89; O 4.11 2.90 2.03; C 4.76 3.25 4.30; N 5.79 3.18 5.34; C 5.22 2.94 6.66; C 6.61 4.37 5.35"}}, {"copies": 5, "per_nm²": 4.8, "each_further_copy_eV": {"rev-vdW-DF2": 6.26, "r²SCAN+rVV10": 6.71, "optB88-vdW": 5.97, "RPBE": 9.54, "range": "3.57 eV, 50% of their mean size (0.74 eV without RPBE)", "signs": "agree"}, "mean_of_all_copies_eV": {"rev-vdW-DF2": 4.18, "r²SCAN+rVV10": 4.56, "optB88-vdW": 3.92, "RPBE": 7.03}, "in_rev-vdW-DF2": {"copies_by_their_bonds": {"O to 1 Ni": 2, "O to 1 Ni and 1 Si": 2, "C to 1 Ni; H to 1 Ni; N to 1 Ni; O to 1 Ni and 1 Si": 1}, "bonds_to_the_slab_Å": {"C–Ni": "2.28", "H–Ni": "1.81", "N–Ni": "2.05", "O–Ni": "1.86 to 2.10", "O–Si": "1.74 to 1.80"}, "to_the_nearest_other_copy_Å": "3.10 to 3.15", "mean_bader_charge_e": -0.66, "work_function_eV": 3.71, "largest_move_of_a_slab_atom_Å": 0.42, "structure_Å": "C 7.40 0.74 4.40; C 6.22 0.15 3.62; O 6.54 -0.18 2.27; C 5.66 -1.07 4.38; N 5.58 -0.94 5.84; C 5.15 -2.20 6.41; C 4.68 0.11 6.28; C 2.27 10.86 2.98; C 2.47 9.98 1.76; O 1.60 10.58 0.74; C 2.05 8.55 2.09; N 2.81 7.39 1.53; C 2.07 6.18 1.98; C 4.18 7.28 2.07; C 5.87 3.08 2.59; C 4.60 3.85 2.83; O 3.63 3.50 1.85; C 3.96 3.66 4.23; N 4.48 4.57 5.26; C 5.73 4.13 5.87; C 3.48 4.75 6.31; C 9.80 1.28 2.29; C 10.21 2.72 2.12; O 9.45 3.24 0.96; C 9.80 3.63 3.29; N 10.65 3.68 4.49; C 10.76 2.43 5.23; C 10.11 4.70 5.38; C 7.31 5.83 3.02; C 8.27 6.79 2.38; O 7.68 7.20 1.11; C 8.54 8.05 3.20; N 9.08 7.75 4.53; C 8.09 7.54 5.59; C 10.08 8.69 5.02"}}], "denser_layers": "The search stopped once further copies bound over 3.5 eV more weakly than a lone one on PET-MAD. Beyond 4 in the cell further copies bind over 3.5 eV more weakly than a lone one in rev-vdW-DF2, so those rows are forced packings. A real layer may saturate well before that.", "whether_the_methods_agree_on_further_copies": {"margin_eV": 0.05, "on_each_member's_sign": {"agree": 5, "disagree": 0}, "on_each_pair's_order": {"agree": 10, "disagree": 0}}, "run_times": ["a search for a fragment's layers with the learned potential PET-MAD (186 atoms): 5,804 s on 16 vCPUs (AMD EPYC).", "anneals by molecular dynamics, and relaxations with a learned potential, and not DFT, 5 runs (91 to 167 atoms): 47 to 97 s each on one shared H100.", "relaxations with a learned potential, and not DFT, 5 runs (91 to 167 atoms): 1 to 2 s each on one shared H100.", "rev-vdW-DF2 relaxation of a slab in our DFT code, 23 runs (72 to 167 atoms): 23 to 877 s each on 16 vCPUs (AMD EPYC, Intel Xeon).", "rev-vdW-DF2 single point on a slab in our DFT code, with a search for lower electronic states, 7 runs (72 to 167 atoms): 22 to 846 s each on 16 vCPUs (AMD EPYC, Intel Xeon).", "r²SCAN+rVV10 single point on a slab in our DFT code, with a search for lower electronic states, 6 runs (72 to 167 atoms): 99 to 327 s each on 16 vCPUs (AMD EPYC, Intel Xeon).", "optB88-vdW single point on a slab in our DFT code, with a search for lower electronic states, 6 runs (72 to 167 atoms): 43 to 148 s each on 16 vCPUs (AMD EPYC, Intel Xeon).", "RPBE single point on a slab in our DFT code, with a search for lower electronic states, 6 runs (72 to 167 atoms): 30 to 170 s each on 16 vCPUs (AMD EPYC, Intel Xeon)."]}